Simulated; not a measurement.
{"formula": "CsAuI6", "space_group": "P-1", "property": "Mössbauer parameters", "of": {"nucleus": "197Au"}, "method": {"name": "r²SCAN+rVV10", "program": "dft", "known_error": "Those of linear gold(I) were 11 to 38% too small, and those of square-planar gold(III) up to 1.9 mm/s off, most of all where the measured one is near zero."}, "notes": ["Spin–orbit coupling is left out, which can move the gradients at and beside Au and I. In our tests it moved some heavy elements' by next to nothing, and Bi's in Bi₂Se₃ by over half."], "caution": "The crystal's structure or ground state is in some doubt; see the notes after the results.", "values": {"sites": {"Au": {"isomer_shift_mm_per_s": null, "quadrupole_splitting_mm_per_s": 1.42, "Vzz_1e21_V_per_m2": 12.6, "asymmetry": 0.6, "Vzz_axis": "at 89° to its shortest bond (to I)"}}}, "structure": {"cell": {"a": 6.398, "b": 7.559, "c": 7.422, "alpha": 98.36, "beta": 101.38, "gamma": 104.61}, "sites": [["Cs", "1a", 0, 0, 0], ["Au", "1f", 0.5, 0, 0.5], ["I", "2i", 0.212, 0.5675, 0.1242], ["I", "2i", 0.2747, 0.2339, 0.5982], ["I", "2i", 0.3698, 0.7921, 0.7393]], "relaxed_in": "r²SCAN+rVV10", "starting_structure": "a guess, made by putting other elements into another crystal's structure, and relaxing or resizing it with learned potentials"}, "ground_state": {"method": "r²SCAN+rVV10", "program": "dft", "energy_above_hull_meV_per_atom": null, "magnetic_order": "none"}, "notes_on_the_results": {"notes": ["The parameters are for atoms at rest. Velocities are for the γ ray of 77.3 keV. The splitting has the sign of eQVzz, for the ground level's tabulated quadrupole moment Q of +547 mb (Stone, IAEA, INDC(NDS)-0833, 2021).", "At Au the isomer shift comes out as +0.95 mm/s.", "By Löwdin's projections in the DFT code, Au's d orbitals hold 9.52 electrons, and dxy + dx²−y² − (dxz + dyz)/2 − dz² is −0.37, with z along the axis of Vzz. These counts move charge from anions to cations, so they compare only between sites with like neighbours, and to about 0.03 electron. A positive imbalance makes Vzz more positive, but uneven p orbitals, which aren't counted, often outweigh it.", "The isomer shift is against a source in Pt, from the density at the nucleus by a straight line that is fitted to the measured shifts of 12 sites. It misses those by nearly a fifth of their range, so the shift isn't given as a value.", "The remaining notes are on the crystal's structure and ground state.", "The crystal's relaxation moved far from the starting structure.", "In our tests on compounds of Rh, Ir, Pd, Pt or Au with oxygen or a halogen, so narrow a gap in r²SCAN+rVV10 was typically 45 to 65% narrower than HSE06's, which may itself be too wide.", "We don't give the energy above the hull, which is in doubt."]}, "run_times": {"this_property": ["r²SCAN+rVV10 single point with electric field gradients (8 atoms, 120 k-points): 42 s on 4 vCPUs (Intel Xeon).", "r²SCAN+rVV10 single point (8 atoms, 120 k-points): 19 s on 16 vCPUs (Intel Xeon).", "Together these used 7.9 vCPU-minutes."]}}